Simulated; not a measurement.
{"formula": "C16H11BrO", "space_group": "Pc", "property": "spin–orbit splittings at the band edges", "method": {"name": "r²SCAN with spin–orbit coupling", "program": "dft", "known_error": "In our tests on 11 semiconductors with no atom heavier than tellurium, r²SCAN's split-off energies were typically 5% under the measured ones (in Carrier and Wei, arXiv:cond-mat/0403409), while its gaps are usually too narrow, and its spin splittings have had only one test against measurement (Sakano et al., arXiv:1205.3005)."}, "notes": ["The bands, and so the gap, were made self-consistent with spin–orbit coupling, with no atom moved.", "Coordinates of k are in the reciprocal axes of the conventional cell.", "The remaining notes are on the crystal's structure and ground state.", "In a crystal of molecules, the gap in r²SCAN+rVV10 was typically 35 to 45% narrower than by G₀W₀ in our tests."], "values": {"r²SCAN_gap_without_the_coupling_eV": 2.16, "r²SCAN_gap_with_the_coupling_eV": 2.16, "valence_top_at": "zone-boundary point k = (0, 0.5, 0)", "conduction_bottom_at": "zone-boundary point k = (0.5, 0, 0)", "valence_spin_splitting_meV": 0, "valence_spin_splitting_coefficient_α_eV_Å": "under 0.05", "conduction_spin_splitting_meV": 0, "conduction_spin_splitting_coefficient_α_eV_Å": "under 0.05"}, "structure": {"cell": {"a": 6.02, "b": 4.716, "c": 21.235, "beta": 100.77}, "sites": [["C", "2a", 0, -0.0003, 0], ["C", "2a", 0.0147, 0.2894, 0.9088], ["C", "2a", 0.0956, 0.406, 0.853], ["C", "2a", 0.1118, 0.0789, 0.9513], ["C", "2a", 0.4834, 0.2798, 0.7125], ["C", "2a", 0.5538, 0.3796, 0.6581], ["C", "2a", 0.6158, 0.0837, 0.7511], ["C", "2a", 0.6996, 0.3401, 0.9632], ["C", "2a", 0.741, 0.3652, 0.3622], ["C", "2a", 0.7579, 0.2955, 0.6424], ["C", "2a", 0.7957, 0.1304, 0.0058], ["C", "2a", 0.8192, 0.0156, 0.2358], ["C", "2a", 0.8107, 0.4193, 0.9142], ["C", "2a", 0.8877, 0.0973, 0.6812], ["C", "2a", 0.9294, 0.3747, 0.3247], ["C", "2a", 0.9611, 0.2276, 0.2726], ["H", "2a", 0.0452, 0.0246, 0.6687], ["H", "2a", 0.0695, 0.166, 0.5334], ["H", "2a", 0.1158, 0.2782, 0.2553], ["H", "2a", 0.2695, -0.02, 0.9454], ["H", "2a", 0.3277, 0.352, 0.7256], ["H", "2a", 0.5569, 0.0116, 0.7934], ["H", "2a", 0.5404, 0.4375, 0.9682], ["H", "2a", 0.5771, 0.4228, 0.3332], ["H", "2a", 0.7199, 0.1557, 0.3825], ["H", "2a", 0.7102, 0.0669, 0.0441], ["H", "2a", 0.8127, 0.3815, 0.6006], ["O", "2a", 0.2655, 0.3314, 0.8332], ["Br", "2a", 0.3598, 0.373, 0.1023]], "relaxed_in": "r²SCAN+rVV10", "starting_structure": "a measured one from the Crystallography Open Database"}, "ground_state": {"method": "r²SCAN+rVV10", "program": "dft", "energy_above_hull_meV_per_atom": 199, "magnetic_order": "none"}, "notes_on_the_results": {"notes": ["Without the coupling, neither edge is a threefold level that lies clear of the other bands, so no split-off energy is given.", "Spins at the valence edge: the band's two branches lie within 1 meV of each other. Near the zone-boundary point k = (0, 0.5, 0) they have no splitting that is linear in k, or one with a coefficient under 0.05 eV Å.", "Spins at the conduction edge: the band's two branches lie within 1 meV of each other. Near the zone-boundary point k = (0.5, 0, 0) they have no splitting that is linear in k, or one with a coefficient under 0.05 eV Å. The fit gives about 0.009, which is too small to be resolved here."]}, "run_times": {"this_property": ["r²SCAN single point, 2 runs (58 atoms): 10 s (16 k-points) and 17 s (72 k-points) on 16 vCPUs (AMD EPYC).", "r²SCAN single point with band energies, 3 runs (58 atoms, 16 k-points): from 8 s (bands at 9 k-points) to 24 s (bands at 55 k-points) on 16 vCPUs, summing to 51 s.", "r²SCAN+SOC single point with band energies (58 atoms, 16 k-points, with a search for the band edges over many further k-points): 96 s on 16 vCPUs (AMD EPYC).", "Together these used 46 vCPU-minutes."]}}